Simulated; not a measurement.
{"formula": "K2UI2Br4", "space_group": "C2/m", "property": "electric field gradients and quadrupole couplings", "method": {"name": "r²SCAN+U (U = 1 eV on uranium)", "program": "dft", "known_error": "In our tests on 74 crystals, none a known magnet or with a U, 83 quadrupole couplings lay typically 10% from the measured ones, but small ones can be far off, and in four salts with nearly degenerate d orbitals Fe's Mössbauer splittings were mostly 1.6 to 3 times too large."}, "notes": ["The gradients are for atoms at rest. Vzz is the tensor's principal value of largest size. A coupling is the size of eQVzz/h, for the isotope's tabulated quadrupole moment Q (Stone, IAEA, INDC(NDS)-0833, 2021).", "Spin–orbit coupling is left out, which can move the gradients at and beside U and I. In our tests it moved some heavy elements' by next to nothing, and Bi's in Bi₂Se₃ by over half.", "The gradients are those of the magnetic state, whose order, uneven filling of the orbitals or slight distortion can give a site a gradient or an asymmetry that the structure's symmetry forbids. Where it makes a site's atoms differ, the largest is given. An NQR line leaves out the hyperfine field of that order, which would split it.", "The remaining notes are on the crystal's structure and ground state.", "The ground state's moments on uranium are the spins alone, without the orbital moments that spin–orbit coupling brings. The real moments on uranium, and their order, may be quite different, or they may vanish.", "In our tests on UO₂, CeO₂ and CeF₃, the gap in r²SCAN+U was about 1 to 3 eV too narrow (against the measured gaps in Chen and Kaltsoyannis, J. Phys. Chem. C 126, 11426, 2022; Lukens et al., Chemical Science, 2023; and Itoh et al., Journal of Luminescence, 2009).", "r²SCAN+U can choose the wrong magnetic order, or give one to a crystal that really has none."], "caution": "The crystal's structure or ground state is in some doubt; see the notes after the results.", "values": {"sites": {"K": {"Vzz_1e21_V_per_m2": -0.32, "asymmetry": 0.71, "isotope": "39K", "quadrupole_coupling_size_MHz": 0.473, "highest_NQR_line_MHz": 0.256}, "U": {"Vzz_1e21_V_per_m2": null}, "I": {"Vzz_1e21_V_per_m2": 11.7, "asymmetry": 0.14, "isotope": "127I", "quadrupole_coupling_size_MHz": 195, "highest_NQR_line_MHz": 58.2}, "Br": {"Vzz_1e21_V_per_m2": 6.76, "asymmetry": 0.16, "Vzz_axis": "towards a neighbouring U", "isotope": "79Br", "quadrupole_coupling_size_MHz": 50.5, "highest_NQR_line_MHz": 25.4}}}, "structure": {"cell": {"a": 13.919, "b": 7.798, "c": 8.028, "beta": 123.79}, "sites": [["K", "4i", 0.2484, 0, 0.792], ["U", "2a", 0, 0, 0], ["I", "4i", 0.2513, 0, 0.3528], ["Br", "8j", 0.0545, 0.2496, 0.8176]], "relaxed_in": "r²SCAN+U (U = 1 eV on uranium)", "starting_structure": "a calculated one from the Alexandria database"}, "ground_state": {"method": "r²SCAN+U", "program": "dft", "energy_above_hull_meV_per_atom": 15, "magnetic_order": "antiferromagnetic"}, "notes_on_the_results": {"notes": ["In 10²¹ V/m², Vzz comes out as +10.7 (asymmetry 0.65) at U. That isn't given as a value, since the f shell may be partly filled, and this calculation can't be relied on for which of its orbitals are filled.", "By Löwdin's projections, Br's p orbital along the axis of Vzz holds 1.73 electrons, and the two across it 1.84 each on average. These counts move charge from anions to cations, so they compare only between sites with like neighbours, and to about 0.03 electron. In our tests an imbalance of under 0.2 electron followed the gradient poorly.", "The remaining notes are on the crystal's structure and ground state.", "An order of the f orbitals strains the crystal by up to 0.4% and shifts atoms by up to 0.02 Å, which is averaged out in the structure that is given.", "The electrons with a U may settle in several states, and this is the lowest that a search found in this cell."]}, "run_times": {"this_property": ["r²SCAN+U single point with electric field gradients (18 atoms, 64 k-points, spin-polarised): 76 s on 16 vCPUs (Intel Xeon).", "r²SCAN+U single point (18 atoms, 64 k-points, spin-polarised): 1.8 min on 16 vCPUs (Intel Xeon).", "Together these used 49 vCPU-minutes."]}}